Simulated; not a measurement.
{"formula": "MnNb2Se4", "space_group": "C2/m", "property": "surface energy and work function", "of": {"face": "(1 0 0)", "termination": "half a plane of Mn, with Se at 1.35 Å beneath it as cut"}, "method": {"name": "r²SCAN on a slab", "program": "dft", "known_error": "In our r²SCAN tests on four faces of Fe and Ni, work functions were 0.25 to 1.0 eV too low, and Fe's mean surface energy matched measurement; other magnets' are untested."}, "notes": ["The slab was started in the crystal's magnetic order, and no other was tried at the face.", "The surface stress is rough: in our test on one face of a metal, it went from 0.8 to 1.9 N/m with the mesh and the thickness.", "The moments are sizes, for each element's outermost atoms, however deep those lie. Each is within a sphere whose radius is about 0.4 of its atom's shortest bond, so a change in that bond at the face changes the value by that alone.", "The cut leaves half of one plane on each side, and a face that ends in a whole plane can have very different values.", "The cut breaks 13.3 Mn–Se (2.61 to 2.71 Å) and 4.4 Mn–Nb (3.26 Å) bonds per nm², for the two new faces together.", "The slab is bare and stoichiometric. A learned potential (PET-OMat) chose its cut and starting positions, from which r²SCAN relaxed it. A reconstruction may have been missed, and no other thickness was tried.", "The remaining notes are on the crystal's structure and ground state.", "Without a U, r²SCAN can turn an insulating sulfide or selenide with moments into a metal, as r²SCAN did GaV₄S₈ in our tests, though most such metals had no gap in HSE06 either.", "r²SCAN can give a metal moments that are too large, or that the real one lacks, and can choose the wrong order."], "structure": {"cell": {"a": 14.09, "b": 3.565, "c": 6.341, "beta": 115.94}, "sites": [["Mn", "2a", 0, 0, 0], ["Nb", "4i", 0.2545, 0, 0.3173], ["Se", "4i", 0.1063, 0, 0.456], ["Se", "4i", 0.3597, 0, 0.0211]], "relaxed_in": "r²SCAN", "starting_structure": "a calculated one from the Alexandria database", "slab": {"atoms": 56, "thickness_A": 12.7, "surface_cell": {"a": 7.13, "b": 12.68, "gamma": 90.0}}}, "values": {"surface_energy_J_per_m2": 0.57, "work_function_eV": 3.84, "tensile_surface_stress_averaged_over_directions_N_per_m": 0.4, "outer_atoms_move_out_from_slab_middle_A": {"Mn": -0.47}, "moment_within_spheres_of_topmost_atoms_μB": {"Mn": 4.08}, "their_moment_within_spheres_in_the_crystal_μB": {"Mn": 4.22}}, "ground_state": {"method": "r²SCAN", "program": "dft", "energy_above_hull_meV_per_atom": 21, "magnetic_order": "antiferromagnetic"}, "run_times": {"this_property": ["The learned potential PET-OMat, first guess at the structure, which DFT may not use (14 atoms): 9 s on 4 vCPUs (Intel Xeon).", "The learned potential PET-OMat, screening and relaxations of candidate slabs, 3 runs (at most 96 atoms): from 50 s (1 face) to 4.4 min (15 faces) on 16 vCPUs, summing to 7.3 min.", "r²SCAN relaxation in a fixed cell, 3 runs (spin-polarised, cell with vacuum): from 3.6 min (14 atoms, 55 k-points, 5 steps) to 97 min (42 atoms, 22 k-points, 6 steps) on 16 vCPUs (AMD EPYC), summing to 2.0 h.", "r²SCAN single point, 4 runs (spin-polarised): from 1.9 min (14 atoms, 768 k-points) to 33 min (42 atoms, 48 k-points, cell with vacuum) on 16 vCPUs, summing to 57 min.", "r²SCAN single point, 2 runs (spin-polarised): 7.0 min (28 atoms, 440 k-points) and 12 min (56 atoms, 40 k-points, cell with vacuum) on 32 vCPUs (AMD EPYC).", "Together these used 59 vCPU-hours.", "These runs were for 3 cuts of its faces together."]}}